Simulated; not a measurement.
{"formula": "Rb3KSb2O5", "space_group": "Cm", "property": "relaxed structure and formation energy", "method": {"name": "r²SCAN", "program": "dft", "known_error": "On oxides and halides in our tests, it missed measured formation enthalpies by 0.07 eV per atom and volumes by 1% on average. Its competing phases and elements may have used any of our builds. Put on one zero, their energies agreed within 0.13 meV per atom in nine of ten, but about one magnetic run in fifty ended in another state."}, "notes": ["A learned potential took the relaxation's first steps, and DFT finished it. No distortion of lower symmetry was looked for, except any that an order of spins or orbitals brings, so the crystal may be unstable against one.", "The values with spin–orbit coupling rest on a further run, with no atom moved. All the others leave it out.", "The hull is built from a list of measured and predicted phases of these elements, in the same method. Most of those were relaxed by a learned potential and then loosely by DFT, which in a few left the potential's cell as it was.", "A label such as Rb1 counts that element's sites, in the structure's order.", "The formation energy is relative to bcc Rb, bcc K, rhombohedral Sb and O₂ molecules.", "Our list of phases has no other structure of this formula, so none was compared.", "The gap in r²SCAN is typically 20 to 30% too narrow, by our tests."], "values": {"formation_energy_eV_per_atom": -1.645, "energy_above_hull_meV_per_atom": 13, "cohesive_energy_eV_per_atom": 3.68, "band_gap_eV": 3.34, "gap_is_direct": true, "least_direct_gap_eV": 3.34, "density_g_per_cm3": 4.0, "volume_Å3_per_atom": 23.34, "magnetic_order": "none", "formation_energy_with_spin_orbit_eV_per_atom": -1.64, "band_gap_with_spin_orbit_eV": 3.33, "least_direct_gap_with_spin_orbit_eV": 3.33, "dimensions_of_bonding": 3, "is_polar": true, "nearest_neighbours_Å": {"Sb–O": 1.91, "K–O": 2.63, "Rb–O": 2.83}, "neighbours": {"Rb1": "7 O at 2.83 to 3.21 Å", "Rb2": "6 O (2 at 2.97, 2 at 3.03 and 2 at 3.08 Å)", "Rb3": "6 O (2 at 2.96, 2 at 3.13 and 2 at 3.34 Å)", "K": "4 O (2 at 2.63 and 2 at 2.67 Å) [KO₄ square, angles 85 to 94°]", "Sb1 and Sb2": "3 O at 1.91 to 2.01 Å [SbO₃ trigonal pyramid]", "O1": "2 Sb at 1.99 and 2.01 Å (144° apart) and 3 Rb (1 at 2.83 and 2 at 3.34 Å)", "O2 and O3": "1 Sb at 1.91 Å, 1 K at 2.63 to 2.67 Å and 4 Rb at 2.88 to 3.21 Å"}, "shortest_distances_of_other_pairs_Å": {"Rb–Sb": 3.56, "Rb–K": 3.69, "Rb–Rb": 3.77, "Sb–Sb": 3.81, "K–Sb": 3.9}, "lowest_mixture_of_other_formulas": [{"formula": "Rb4Sb2O5", "space_group": "Pnma", "share_of_atoms": 0.75, "formation_energy_eV_per_atom": -1.651, "structure_is_from": "the Materials Project"}, {"formula": "K4Sb2O5", "space_group": "Pnma", "share_of_atoms": 0.25, "formation_energy_eV_per_atom": -1.679, "structure_is_from": "the Materials Project"}], "energy_above_that_mixture_meV_per_atom": 13}, "structure": {"cell": {"a": 10.092, "b": 6.563, "c": 7.823, "beta": 97.57}, "sites": [["Rb", "2a", 0, 0, 0], ["Rb", "2a", 0.3303, 0, 0.2878], ["Rb", "2a", 0.659, 0, 0.6458], ["K", "2a", 0.6655, 0, 0.1466], ["Sb", "2a", 0.3014, 0, 0.809], ["Sb", "2a", 1.002, 0, 0.4567], ["O", "2a", 0.113, 0, 0.687], ["O", "4b", 0.0792, 0.2254, 0.3504], ["O", "4b", 0.2758, 0.2246, 0.9566]], "relaxed_in": "r²SCAN", "before_relaxation": {"source": "a calculated one from the Open Quantum Materials Database", "space_group": "Cm", "cell": {"a": 10.024, "b": 6.559, "c": 7.768, "beta": 96.37}, "sites": [["Rb", "2a", 0, 0, 0], ["Rb", "2a", 0.3256, 0, 0.2909], ["Rb", "2a", 0.6589, 0, 0.6423], ["K", "2a", 0.6561, 0, 0.1375], ["Sb", "2a", 0.3083, 0, 0.8064], ["Sb", "2a", 0.9962, 0, 0.4625], ["O", "2a", 0.1176, 0, 0.687], ["O", "4b", 0.0704, 0.2286, 0.3478], ["O", "4b", 0.2815, 0.2271, 0.9568]]}}, "notes_on_the_results": {"notes": ["Through its 3 O, each Sb shares a corner with 1 Sb (Sb–O–Sb 144°). That count leaves out Rb and K.", "No moments survive from a start with parallel spins.", "The band gap is direct, at Γ."]}, "run_times": {"relaxation_and_ground_state": ["The learned potential PET-MAD, first guess at the structure, which DFT may not use (11 atoms): 15 s on 4 vCPUs (Intel Xeon).", "r²SCAN single point, 3 runs (11 atoms): from 5 s (30 k-points) to 12 s (144 k-points) on 4 vCPUs (AMD EPYC), summing to 27 s.", "r²SCAN relaxation (11 atoms, 36 k-points, 5 steps): 34 s on 4 vCPUs (Intel Xeon).", "r²SCAN single point with band energies (11 atoms, 36 k-points, bands at 77 k-points): 18 s on 16 vCPUs (Intel Xeon).", "r²SCAN single point with band energies (11 atoms, 36 k-points, bands at 5 k-points): 15 s on 4 vCPUs (Intel Xeon).", "r²SCAN+SOC single point with band energies (11 atoms, 30 k-points, bands at 11 k-points): 12 s on 16 vCPUs (Intel Xeon).", "Together these used 14 vCPU-minutes."]}}